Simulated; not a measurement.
{"material": "amorphous Sn₆₈Zn₁₄Hf₁₂Ge₆ oxide", "nominal_atomic_percent": {"Ge": 2.1, "Hf": 4.2, "O": 65.03, "Sn": 23.78, "Zn": 4.9}, "how_its_cells_were_made": "The learned potential PET-MAD-S 1.6 cooled 6 melts of about 100 atoms (starting temperature 3300 to 3800 K) at 73 to 83 K/ps, with its pressure corrected to DFT's, to 45% of their starting temperature, and then to 300 K in a few ps. VASP, in r²SCAN+rVV10 without spin, then relaxed each glass's atoms and volume at 0 K. Springs kept the hot anions from pairing. So fast a quench leaves more disorder than a real glass has, and the composition may really crystallise or unmix.", "cells": 6, "density": {"method": "The volume that VASP's r²SCAN+rVV10 gave after the learned potential's quench.", "known_error": "It was 4% from the measured density (root mean square) in 45 oxide glasses and dense films.", "g_per_cm3": 6.72}, "thermal_conductivity": {"method": "Calculated by the harmonic theory of Allen and Feldman, in r²SCAN+rVV10 without spin, by our plane-wave PAW DFT code. That relaxed each cell's atoms again at its volume, to 0.003 eV/Å, and found its force constants by perturbation theory, at 500 eV and Γ. They were interpolated to 4×4×4 wavevectors, with the long-ranged forces of the Born charges. A mode's diffusivity sums its couplings to the others by the heat flux, and we gave that sum's delta function a Gaussian's standard deviation of 1.1 meV, which is four spacings of the lower half of the modes. The modes have Bose–Einstein statistics, and the structure is frozen at every temperature. Anharmonicity, the long free paths of sound waves, any electrons' heat and a film's interfaces are left out.", "known_error": "It usually reads low, and it failed its check on films. For about 55 bulk oxide glasses at room temperature, it gave a median 0.8 of the measured value, and 0.65 to 1.1 for eight in ten. About a quarter of those were measured as diffusivities, which we multiplied by our own heat capacities. For 19 oxide and nitride films the median was 0.8 too, but that range was 0.5 to 1.6, and it predicted the changes between one laboratory's films no better than assuming none. In–Zn and In–Ga–Zn oxides read 0.45 to 0.75, and no oxide of Hf or Zr could be checked. Other temperatures are nearly unchecked, and the cold values can be much lower still, as Si₃N₄'s was at 100 K.", "numerical_tests": "In tests on three to fourteen oxide cells each, other k-points, a higher cutoff or HSE06 moved the value at 300 K by under 2%. Twice the atoms moved Al₂O₃'s by 2%, and SiO₂'s by −1 ± 8%. VASP's force constants, with our own sum, agreed within 3% in two cells.", "at_300_k_w_per_m_k": 0.802, "its_standard_error_over_the_cells": 0.01, "by_cell_at_300_k_w_per_m_k": {"1": 0.821, "2": 0.744, "3": 0.812, "4": 0.819, "5": 0.8, "6": 0.817}, "thermal_diffusivity_at_300_k_mm2_per_s": 0.323, "by_temperature_w_per_m_k": {"100 K": 0.425, "150 K": 0.572, "200 K": 0.676, "250 K": 0.75, "300 K": 0.802, "400 K": 0.867, "500 K": 0.903, "600 K": 0.924}}, "minimum_thermal_conductivity": {"method": "Cahill and Pohl's formula, for comparison, with the speeds of sound from Voigt's averages of VASP's r²SCAN+rVV10 elastic constants. For those a learned potential proposed how the ions follow a strain.", "known_error": "For about 75 oxides and nitrides, the value at 300 K was a median 1.0 times the measured one, and 0.7 to 1.6 for eight in ten. Such cells' Young's moduli average about a fifth under the measured ones, so the speeds are probably a tenth low.", "longitudinal_and_transverse_speeds_km_per_s": [5.18, 2.65], "at_300_k_w_per_m_k": 0.96, "at_high_temperature_w_per_m_k": 1.1}, "thermodynamics": {"method": "Our harmonic sums over the same r²SCAN+rVV10 modes of our DFT code, at constant volume.", "known_error": "They weren't checked against measurements. They leave out anharmonicity, expansion, the glass transition and the configurational entropy.", "heat_capacity_j_per_g_k": {"100 K": 0.155, "150 K": 0.231, "200 K": 0.291, "250 K": 0.337, "300 K": 0.37, "400 K": 0.413, "500 K": 0.437, "600 K": 0.452}, "vibrational_entropy_at_300_k_j_per_k_and_mole_of_atoms": 19.9, "zero_point_energy_mev_per_atom": 68.4}, "vibrations": {"method": "Our sums over the same harmonic r²SCAN+rVV10 modes and Allen–Feldman diffusivities of our DFT code, with the cells pooled. A participation ratio is 1 where all atoms share a mode's energy equally.", "known_error": "They weren't checked against measurements. In four cells of various glasses, VASP's wavenumbers agreed within about 5 cm⁻¹ (root mean square). So small a cell describes the lowest band poorly, and overstates a localised mode's participation ratio.", "columns": ["per cent of the modes", "their mean diffusivity in mm²/s", "per cent of the conductivity at 300 K", "their mean participation ratio at Γ", "per cent of the infrared intensity at Γ, by the Born charges of every cell"], "by_wavenumber_per_cm": {"0 to 50": [1.4, 0.953, 5.6, 0.14, 0.2], "50 to 100": [7.4, 0.507, 15.3, 0.26, 0.8], "100 to 150": [10.0, 0.417, 16.7, 0.31, 1.4], "150 to 200": [9.6, 0.378, 14.1, 0.37, 3.7], "200 to 250": [9.4, 0.314, 11.1, 0.4, 6.1], "250 to 300": [8.2, 0.256, 7.5, 0.39, 8.7], "300 to 350": [6.3, 0.227, 4.8, 0.34, 9.3], "350 to 400": [5.6, 0.208, 3.7, 0.27, 8.8], "400 to 450": [5.7, 0.233, 3.9, 0.26, 12.0], "450 to 500": [6.4, 0.264, 4.6, 0.27, 12.8], "500 to 550": [6.0, 0.271, 4.0, 0.28, 9.8], "550 to 600": [5.5, 0.264, 3.3, 0.26, 9.3], "600 to 650": [5.0, 0.246, 2.5, 0.23, 5.7], "650 to 700": [4.6, 0.179, 1.5, 0.19, 4.3], "700 to 750": [4.0, 0.146, 1.0, 0.14, 3.1], "750 to 800": [3.2, 0.082, 0.4, 0.08, 1.9], "800 to 850": [1.4, 0.044, 0.1, 0.03, 1.6], "850 to 900": [0.1, 0.051, 0.0, 0.03, 0.1], "900 to 950": [0.1, 0.009, 0.0, 0.02, 0.2]}}, "dielectric_response": {"method": "Perturbation theory in r²SCAN+rVV10 by our DFT code, on a shifted 2×2×2 mesh, with the ions' part from the harmonic modes at Γ. One soft mode can dominate that part in a cell, so these are medians over every cell.", "known_error": "These weren't themselves checked against measurements. In 356 oxide cells both constants were a median 2% above those of a method in VASP, whose static constant erred by about 25% against measured oxides. That one was 1.6 to 1.8 times too high for five of nine films with much La or Zr, and only 0.4 to 0.6 of the four highest measured constants, those of Nb₂O₅, SrTa₂O₆, LaLuO₃ and a bismuth borate.", "electronic_dielectric_constant": 4.19, "static_dielectric_constant": 14.7, "mean_born_charges_e": {"Ge": 3.66, "Hf": 4.86, "O": -2.11, "Sn": 4.12, "Zn": 2.25}}, "run_times": ["r²SCAN+rVV10 relaxation, perturbation theory with a field and Allen–Feldman sums in our DFT code, 6 runs (100 to 103 atoms): 578 to 775 s each on 16 vCPUs (AMD EPYC)."]}